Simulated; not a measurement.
{"formula": "KNaCd3O4", "space_group": "Cm", "property": "relaxed structure and formation energy", "method": {"name": "r²SCAN", "program": "dft", "known_error": "On oxides and halides in our tests, it missed measured formation enthalpies by 0.07 eV per atom and volumes by 1% on average. Its competing phases and elements may have used any of our builds. Put on one zero, their energies agreed within 0.13 meV per atom in nine of ten, but about one magnetic run in fifty ended in another state."}, "notes": ["A learned potential took the relaxation's first steps, and DFT finished it. No distortion of lower symmetry was looked for, except any that an order of spins or orbitals brings, so the crystal may be unstable against one.", "The hull is built from a list of measured and predicted phases of these elements, in the same method. Most of those were relaxed by a learned potential and then loosely by DFT, which in a few left the potential's cell as it was.", "A label such as Cd1 counts that element's sites, in the structure's order.", "The formation energy is relative to bcc K, bcc Na, hcp Cd and O₂ molecules.", "Our list of phases has no other structure of this formula, so none was compared.", "The gap of an oxide of Zn, Cd, In or tetravalent Sn in r²SCAN is often half the real one."], "values": {"formation_energy_eV_per_atom": -1.277, "energy_above_hull_meV_per_atom": 19, "cohesive_energy_eV_per_atom": 3.11, "band_gap_eV": 0.83, "gap_is_direct": true, "least_direct_gap_eV": 0.83, "density_g_per_cm3": 5.12, "volume_Å3_per_atom": 16.71, "magnetic_order": "none", "dimensions_of_bonding": 3, "is_polar": true, "nearest_neighbours_Å": {"Cd–O": 2.11, "Na–O": 2.22, "K–O": 2.84}, "neighbours": {"K": "8 O at 2.84 to 3.46 Å [KO₈ cube; 1 more O at 4.14 Å]", "Na": "4 O (1 at 2.22, 2 at 2.29 and 1 at 2.37 Å) [NaO₄, with angles of 93, 105, 106 and 125°]", "Cd1, Cd2 and Cd3": "4 O at 2.11 to 2.35 Å [CdO₄, with angles of 90 to 123°]", "O1 and O2": "3 Cd at 2.15 to 2.28 Å, 1 Na at 2.22 to 2.37 Å and 2 K at 2.97 to 3.20 Å", "O3": "2 Cd at 2.11 and 2.19 Å, 2 Na at 2.29 Å and 2 K at 2.84 Å", "O4": "4 Cd (1 at 2.16, 2 at 2.21 and 1 at 2.35 Å) and 2 K at 3.46 Å"}, "shortest_distances_of_other_pairs_Å": {"Na–Cd": 3.02, "Cd–Cd": 3.16, "K–Cd": 3.49, "K–Na": 3.56, "K–K": 3.63, "Na–Na": 3.63}, "lowest_mixture_of_other_formulas": [{"formula": "K2Cd2O3", "space_group": "P2_1/c", "share_of_atoms": 0.389, "formation_energy_eV_per_atom": -1.286, "structure_is_from": "the Materials Project"}, {"formula": "Na2Cd2O3", "space_group": "I4_1md", "share_of_atoms": 0.389, "formation_energy_eV_per_atom": -1.328, "structure_is_from": "our own calculations"}, {"formula": "CdO", "space_group": "Fm-3m", "share_of_atoms": 0.222, "formation_energy_eV_per_atom": -1.257, "structure_is_from": "the Materials Project"}], "energy_above_that_mixture_meV_per_atom": 19}, "structure": {"cell": {"a": 12.471, "b": 3.63, "c": 9.003, "beta": 132.45}, "sites": [["K", "2a", 0, 0, 0], ["Na", "2a", 0.1897, 0, 0.8315], ["Cd", "2a", 0.3976, 0, 0.5898], ["Cd", "2a", 0.6371, 0, 0.4558], ["Cd", "2a", 0.8221, 0, 0.186], ["O", "2a", 0.2391, 0, 0.6358], ["O", "2a", 0.4168, 0, 0.1686], ["O", "2a", 0.6056, 0, 0.8822], ["O", "2a", 0.7958, 0, 0.3999]], "relaxed_in": "r²SCAN", "before_relaxation": {"source": "a calculated one, made by putting other elements into a structure from the Materials Project or the Crystallography Open Database and relaxing it with the learned potential PET-OMat", "space_group": "Cm", "cell": {"a": 12.831, "b": 3.655, "c": 9.201, "beta": 132.9}, "sites": [["K", "2a", 0, 0, 0], ["Na", "2a", 0.1875, 0, 0.8292], ["Cd", "2a", 0.3966, 0, 0.5925], ["Cd", "2a", 0.6374, 0, 0.4543], ["Cd", "2a", 0.8221, 0, 0.1873], ["O", "2a", 0.2401, 0, 0.6384], ["O", "2a", 0.4167, 0, 0.1694], ["O", "2a", 0.6053, 0, 0.8837], ["O", "2a", 0.7958, 0, 0.3995]]}}, "notes_on_the_results": {"notes": ["Through its 4 O, Na shares edges with 2 Cd, and corners with 2 Na (Na–O–Na 105°) and 6 Cd. Through their 4 O, Cd1 and Cd2 each share edges with 2 Cd, and corners with 3 Na and 5 Cd (Cd–O–Cd 103 to 180°). Through its 4 O, Cd3 shares edges with 2 Na, and corners with 8 Cd (Cd–O–Cd 103 to 180°). That count leaves out K.", "No moments survive from a start with parallel spins.", "The band gap is direct, at Γ."]}, "run_times": {"relaxation_and_ground_state": ["The learned potential PET-MAD, first guess at the structure, which DFT may not use (9 atoms): 12 s on 4 vCPUs (AMD EPYC).", "r²SCAN single point, 3 runs (9 atoms): from 12 s (300 k-points) to 20 s (81 k-points, spin-polarised) on 4 vCPUs, summing to 45 s.", "r²SCAN relaxation (9 atoms, 144 k-points, 6 steps): 16 s on 16 vCPUs (Intel Xeon).", "r²SCAN single point with band energies (9 atoms, 160 k-points, bands at 241 k-points): 20 s on 16 vCPUs (Intel Xeon).", "r²SCAN single point with band energies (9 atoms, 160 k-points, bands at 5 k-points): 9 s on 4 vCPUs (AMD EPYC).", "Together these used 14 vCPU-minutes."]}}